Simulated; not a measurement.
{"formula": "BaTi6O13", "space_group": "P-1", "property": "Seebeck coefficient against doping and temperature", "of": {"carriers": "holes"}, "method": {"name": "Boltzmann equation at a constant relaxation time, on r²SCAN's bands with spin–orbit coupling", "program": "The DFT code and BoltzTraP2 26.3.1", "known_error": "In our only tests with gaps over 1 eV in r²SCAN, on three oxides and TiCoSb, whose gaps reach 2.2 eV, it fell short of all 14 measured coefficients, typically by a third. Our checks add no k-points between the lines that a note describes, so a value can occasionally be off by several times what they show, above all where many bands cross near an edge, as in a supercell."}, "notes": ["Each mass is that of one parabolic band with as many holes and the same conductivity or Seebeck coefficient.", "The values without an axis are for grains of all orientations side by side. In so low a symmetry the axes are the conductivity's principal ones, which are found anew at each doping and temperature.", "While one sign of carrier conducts, the coefficient depends on how the relaxation time changes with energy, and not on its length. The second set of values has scattering in proportion to the density of states, which in doped crystals missed measurements by more, nearly always falling short, and sometimes had the wrong sign.", "Doping only moves the Fermi level in the static crystal's bands, which is crude at 10²¹ per cm³. Phonon drag and polarons are left out, and whether the crystal can be so doped or so heated isn't calculated.", "The remaining notes are on the crystal's structure and ground state.", "In a wide-gap oxide of Ti, V, Nb, Ta, Mo or W, the gap in r²SCAN is typically 0 to 15% below the measured edge of absorption, by our tests."], "caution": "Some of these results are doubtful; see the notes after them.", "values": {"net_doping_per_cm3": [1e+18, 1e+19, 1e+20, 1e+21], "seebeck_coefficient_microvolt_per_K": {"300 K": [651, 454, 261, 104], "600 K": [763, 565, 368, 183], "900 K": [816, 618, 420, 227]}, "seebeck_coefficient_with_scattering_by_density_of_states_microvolt_per_K": {"300 K": [581, 383, 188, 19], "600 K": [686, 488, 290, 104], "900 K": [749, 551, 353, 161]}, "seebeck_coefficient_by_axis_microvolt_per_K": {"best conducting": {"300 K": [646, 448, 254, 86], "600 K": [744, 546, 349, 163], "900 K": [801, 602, 405, 215]}, "second": {"300 K": [647, 449, 258, 118], "600 K": [788, 589, 394, 211], "900 K": [835, 637, 438, 239]}, "third": {"300 K": [676, 479, 288, 138], "600 K": [780, 582, 384, 192], "900 K": [826, 628, 430, 236]}}, "conductivity_over_relaxation_time_1e18_per_ohm_m_s": {"300 K": [0.0068, 0.068, 0.64, 4.3], "600 K": [0.0034, 0.034, 0.34, 2.8], "900 K": [0.0023, 0.023, 0.22, 2.0]}, "conductivity_over_relaxation_time_by_axis_1e18_per_ohm_m_s": {"best conducting": {"300 K": [0.012, 0.12, 1.1, 7.3], "600 K": [0.0055, 0.055, 0.53, 4.2], "900 K": [0.0033, 0.033, 0.33, 2.9]}, "second": {"300 K": [0.005, 0.049, 0.46, 3.0], "600 K": [0.0027, 0.027, 0.27, 2.3], "900 K": [0.002, 0.02, 0.2, 1.8]}, "third": {"300 K": [0.0034, 0.034, 0.33, 2.6], "600 K": [0.0021, 0.021, 0.21, 1.8], "900 K": [0.0015, 0.015, 0.15, 1.4]}}, "fermi_level_below_the_valence_band_top_eV": {"300 K": [-0.14, -0.08, -0.01, 0.07], "600 K": [-0.35, -0.23, -0.11, 0.02], "900 K": [-0.59, -0.41, -0.23, -0.04]}, "conductivity_mass_in_electron_masses": {"300 K": [4.2, 4.2, 4.4, 6.6], "600 K": [8.2, 8.2, 8.4, 10], "900 K": [12, 12, 13, 14]}, "seebeck_mass_in_electron_masses": {"300 K": [3.4, 3.4, 3.4, 3.8], "600 K": [4.0, 4.0, 4.0, 4.1], "900 K": [4.1, 4.1, 4.1, 4.0]}, "highest_power_factor_over_relaxation_time_1e10_W_per_m_K2_s": {"300 K": 5.5, "600 K": 9.3, "900 K": 10}, "doping_at_that_power_factor_per_cm3": {"300 K": 4e+20, "600 K": 1e+21, "900 K": 1e+21}, "seebeck_coefficient_at_that_power_factor_microvolt_per_K": {"300 K": 164, "600 K": 183, "900 K": 227}, "gap_of_these_bands_eV": 3.14}, "structure": {"cell": {"a": 7.481, "b": 7.538, "c": 9.893, "alpha": 72.44, "beta": 74.54, "gamma": 60.98}, "sites": [["Ba", "2i", 0.1757, 0.0313, 0.1307], ["Ti", "2i", 0.0919, 0.1554, 0.503], ["Ti", "2i", 0.1813, 0.3715, 0.7517], ["Ti", "2i", 0.2548, 0.5079, 0.2793], ["Ti", "2i", 0.2908, 0.5411, 0.9809], ["Ti", "2i", 0.3692, 0.7247, 0.5028], ["Ti", "2i", 0.4218, 0.9164, 0.7682], ["O", "2i", 0.0472, 0.4147, 0.3743], ["O", "2i", 0.0628, 0.6754, 0.1405], ["O", "2i", 0.1017, 0.8739, 0.5995], ["O", "2i", 0.1302, 0.542, 0.8721], ["O", "2i", 0.1909, 0.7115, 0.3767], ["O", "2i", 0.2236, 0.1513, 0.6397], ["O", "2i", 0.2406, 0.8288, 0.8904], ["O", "2i", 0.3317, 0.9899, 0.3875], ["O", "2i", 0.3442, 0.2925, 0.1395], ["O", "2i", 0.3734, 0.1308, 0.853], ["O", "2i", 0.3818, 0.4457, 0.6092], ["O", "2i", 0.4446, 0.5828, 0.117], ["O", "2i", 0.4827, 0.2763, 0.3666]], "relaxed_in": "r²SCAN", "starting_structure": "a measured one from the Crystallography Open Database"}, "ground_state": {"method": "r²SCAN", "program": "dft", "energy_above_hull_meV_per_atom": 1, "magnetic_order": "none"}, "notes_on_the_results": {"notes": ["The bands have a gap of 3.14 eV, against a gap of 3.14 eV without spin–orbit coupling.", "Within 0.3 eV of their top, the valence bands have maxima at the zone-boundary point k = (0, 0, 0.5) (one valley), at Γ (one valley, 0.12 eV lower), at a point near k = (0.28, 0.3, 0.6) (2 valleys, 0.13 eV lower), at Γ (one valley, 0.16 eV lower) and further off at other points. Here k is in the reciprocal axes of the conventional cell. Valleys with a barrier of under 15 meV between them count as one. Where two bands cross, the interpolation can make the crossing look like a valley.", "The sums count the calculated bands' states within 1.2 eV of the band edges, with BoltzTraP2's limit on the Fermi function's argument (fd._FD_XMAX) set to 60. For the second set, our script finds the mean squared velocity at each energy in bins of 0.005 meV, on up to eight randomly shifted k-meshes.", "BoltzTraP2 interpolated the bands from 254 k-points that symmetry leaves distinct, and misses further points near the edges by about 4 meV. The crystal's lattice planes lie up to 9.3 Å apart, so each k-point near a band edge was put on a line of 12 across the zone, at right angles to those planes. As a check, the sums were repeated with lines of half as many, and with a Fourier series that is smoother from one line to the next, each time with other random shifts. That changes the given tables of Seebeck coefficients and conductivities by 5% or less, with a coefficient's size taken as at least 86 μV/K and at most 500.", "The highest power factor is sought among the dopings of 10¹⁷ to 10²¹ per cm³ that give the coefficient the carriers' own sign, and leave the Fermi level within 0.5 eV of the gap. At 600 and 900 K it is still rising at one of those limits."]}, "run_times": {"this_property": ["r²SCAN+SOC single point with band energies, 4 runs (40 atoms, 3×3×3 k-mesh): from 84 s (bands at 46 k-points) to 5.0 min (bands at 90 k-points) on 16 vCPUs, summing to 14 min.", "BoltzTraP2, band interpolation and Boltzmann transport, 3 runs (40 atoms, 45 bands): from 33 s (128 irreducible k-points) to 38 s (254 irreducible k-points) on 4 vCPUs (Intel Xeon), summing to 1.8 min.", "BoltzTraP2, band interpolation and search for valleys (40 atoms, 45 bands, 80 irreducible k-points): 2 s on 4 vCPUs (AMD EPYC).", "Together these used 3.9 vCPU-hours."]}}